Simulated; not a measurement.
{"formula": "KSi2P3", "space_group": "C2/c", "property": "effective masses", "method": {"name": "r²SCAN without spin–orbit coupling or phonons, as the bare bands' conductivity masses, averaged over each edge's carriers at 300 K", "program": "The DFT code and BoltzTraP2 26.3.1", "known_error": "In our tests against HSE06 with spin–orbit coupling, r²SCAN's mean masses were 8% off for the electrons of 12 semiconductors and 13% off for the holes of nine, which were mostly too light."}, "notes": ["A carrier's mass is the harmonic mean over directions.", "The distance to the next band is the least at one k-point, among the states within 0.1 eV of the edge.", "Coordinates of k are in the reciprocal axes of the conventional cell.", "The remaining notes are on the crystal's structure and ground state.", "The gap in r²SCAN is typically 20 to 30% too narrow, by our tests."], "structure": {"cell": {"a": 10.17, "b": 10.169, "c": 21.15, "beta": 96.91}, "sites": [["K", "8f", 0.0791, 0.1877, 0.0678], ["K", "8f", 0.1703, 0.4371, 0.432], ["Si", "4e", 0, 0.0605, 0.25], ["Si", "4e", 0, 0.5643, 0.25], ["Si", "8f", 0.0311, 0.1876, 0.874], ["Si", "8f", 0.2191, 0.4376, 0.6265], ["Si", "8f", 0.2481, 0.1876, 0.75], ["P", "8f", 0.0786, 0.3129, 0.5637], ["P", "8f", 0.1019, 0.4306, 0.185], ["P", "8f", 0.1155, 0.0554, 0.6838], ["P", "8f", 0.1345, 0.1942, 0.3151], ["P", "8f", 0.1487, 0.3197, 0.8162], ["P", "8f", 0.1719, 0.0624, 0.9364]], "relaxed_in": "r²SCAN", "starting_structure": "a measured one from the Crystallography Open Database"}, "values": {"electron_mass_mₑ": 0.35, "electron_masses_by_direction_mₑ": {"along b": 0.23, "along a": 0.23, "normal to the ab plane": 18}, "electron_density_of_states_mass_mₑ": 0.69, "effective_density_of_conduction_states_at_300_K_per_cm3": 1.4e+19, "conduction_bottom_at": "Γ", "distance_to_the_next_conduction_band_eV": 0.0, "hole_mass_mₑ": 1.8, "hole_masses_by_direction_mₑ": {"along a": 1.4, "along b": 1.4, "normal to the ab plane": 5.2}, "hole_density_of_states_mass_mₑ": 6.5, "effective_density_of_valence_states_at_300_K_per_cm3": 4.2e+20, "valence_top_at": "near k = (0.27, 0.27, 0)", "distance_to_the_next_valence_band_eV": 0.0}, "ground_state": {"method": "r²SCAN", "program": "dft", "energy_above_hull_meV_per_atom": 0, "magnetic_order": "none"}, "run_times": {"this_property": ["r²SCAN single point with band energies, 7 runs (48 atoms, 15 k-points): from 8 s (bands at 1 k-point) to 2.4 min (bands at 320 k-points) on 16 vCPUs (AMD EPYC), summing to 11 min.", "BoltzTraP2, band interpolation and Boltzmann transport (48 atoms, 18 bands, 631 irreducible k-points): 13 s on 4 vCPUs (AMD EPYC).", "Together these used 2.8 vCPU-hours."]}}